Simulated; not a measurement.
{"formula": "Na2CaPuF8", "space_group": "I-4m2", "property": "magnetic ground state among collinear orders", "method": {"name": "r²SCAN", "program": "dft", "known_error": "On compounds of Ce, Yb and the actinides in our tests, it told rightly whether a magnet has a net moment or is an antiferromagnet in 29 of 41, and gave moments to 30 of 43 that have no magnetic order."}, "notes": ["The moments are spins alone, and a site's is that within a sphere whose radius is about 0.4 of its atom's shortest bond.", "The values with spin–orbit coupling rest on a further run, with no atom moved and the spins started along c. All the others leave it out. A small change in an actinide's spin doesn't show that the coupling matters little.", "A partly filled 5f shell has several states in r²SCAN, and a calculation can end in one that is up to 0.1 eV per atom above the lowest, with another gap and another ranking of the magnetic orders.", "The moments on plutonium are the spins alone, without the orbital moment, which opposes the spin and is usually as large or larger. The real moments on plutonium, and their order, may be quite different, or they may vanish.", "r²SCAN puts the filled 5f levels of plutonium too high and the empty ones too low, so the real gap may be much wider than r²SCAN's, as it was by 1.5 to 2 eV in our tests of three dioxides."], "caution": "Some of these results are doubtful; see the notes after them.", "structure": {"cell": {"a": 5.431, "c": 10.885}, "sites": [["Na", "2a", 0, 0, 0], ["Na", "2c", 0, 0.5, 0.25], ["Ca", "2b", 0, 0, 0.5], ["Pu", "2d", 0, 0.5, 0.75], ["F", "16j", 0.2349, 0.2578, 0.6279]], "relaxed_in": "r²SCAN", "starting_structure": "a calculated one from the Open Quantum Materials Database"}, "values": {"magnetic_order": "ferromagnetic", "kind_of_order_is_decided_in_this_method": false, "net_moment_μB_per_formula_unit": 4.0, "magnetisation_T": 0.29, "site_moments_μB": {"Pu": 3.59}, "with_spin_orbit": {"sizes_of_spin_moments_μB": {"Pu": 3.44}, "net_spin_moment_μB_per_formula_unit": 3.85}, "without_it_on_the_same_k_points": {"sizes_of_spin_moments_μB": {"Pu": 3.59}, "net_spin_moment_μB_per_formula_unit": 4.0}, "list_of_orders_from_another_structure_or_filling": [{"order": "spins opposed in all of the Pu–Pu pairs at 5.43 Å and half at 6.66 Å", "energy_meV_per_magnetic_atom": -0.3}, {"order": "spins opposed in none of the Pu–Pu pairs at 5.43 Å and all at 6.66 Å", "energy_meV_per_magnetic_atom": -0.2}, {"order": "parallel spins", "energy_meV_per_magnetic_atom": 0}, {"order": "spins opposed in half of the Pu–Pu pairs at 5.43 Å and half at 6.66 Å", "energy_meV_per_magnetic_atom": 0.1}]}, "ground_state": {"method": "r²SCAN", "program": "dft", "energy_above_hull_meV_per_atom": 0}, "notes_on_the_results": {"notes": ["By their coarse meshes of k-points, the list's energies can be several meV off.", "The runs in the list of orders had another structure, spin state or filling of the orbitals than the ground state, so their energies don't measure the coupling of its spins.", "The lowest orders that were compared lie within 1 meV per magnetic atom of each other, so in this method the crystal would order only below about 10 K, if at all, unless other pairs of spins couple more strongly.", "The magnetic order is undecided, since the lowest states are too close to rank with confidence. One of them has opposed spins and no net moment, and the values are for another.", "This is the lowest state found from four collinear starts. The list's distances and energies, per Pu, are from rougher runs with fewer k-points, on the structure to which parallel spins first relaxed. With the two compared states relaxed and with the full k-points, the best other state lies within 0.1 meV per Pu of it. The gap depends on the order: in r²SCAN and on the same k-points, another state, with opposed spins and no net moment, has a gap that is 0.06 eV wider.", "Parallel spins gain 44 meV per Pu by a distortion that changes the crystal's symmetry, to which an opposed order led, and the comparison allows for that. Much of that gain may come from another filling of the f orbitals, and not from the atoms' moves.", "A distortion to a lower symmetry strains the crystal by up to 0.3% and shifts atoms by up to 0.02 Å, which is averaged out in the structure that is given."]}}